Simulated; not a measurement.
{"formula": "TaNiAs", "space_group": "Pnma", "property": "electric field gradients and quadrupole couplings", "method": {"name": "r²SCAN", "program": "our DFT code", "known_error": "In our tests on 74 crystals, 83 quadrupole couplings of various elements lay typically 10% from the measured ones, and within 25% four times in five, though small ones can be far off."}, "notes": ["The gradients are for atoms at rest. Vzz is the tensor's principal value of largest size. A coupling is the size of eQVzz/h, for the isotope's tabulated quadrupole moment Q (Stone, IAEA, INDC(NDS)-0833, 2021).", "Spin–orbit coupling is left out, which can move the gradients at and beside Ta. In our tests it moved some heavy elements' by next to nothing, and Bi's in Bi₂Se₃ by over half.", "The gradient at Ni is less sure than the known error says. In our repeats of gradients over 0.3 × 10²¹ V/m² that passed our other checks, our DFT code's and VASP's sizes differed by over a quarter at 17 of 48 sites of Ni and 12 of 44 of Ir, against 4% of all others."], "caution": "Some of these results are doubtful; see the notes after them.", "structure": {"cell": {"a": 6.301, "b": 3.664, "c": 7.289}, "sites": [["Ta", "4c", 0.0151, 0.25, 0.161], ["Ni", "4c", 0.1654, 0.25, 0.5788], ["As", "4c", 0.2937, 0.25, 0.8815]], "relaxed_in": "r²SCAN", "starting_structure": "a calculated one from the Materials Project"}, "values": {"sites": {"Ta": {"Vzz_1e21_V_per_m2": 4.77, "asymmetry": 0.71, "isotope": "181Ta", "quadrupole_coupling_size_MHz": 366, "highest_NQR_line_MHz": 74.2}, "Ni": {"Vzz_1e21_V_per_m2": 1.55, "asymmetry": 0.64, "isotope": "61Ni", "quadrupole_coupling_size_MHz": 6.08, "highest_NQR_line_MHz": 3.24}, "As": {"Vzz_1e21_V_per_m2": 5.0, "asymmetry": 0.25, "Vzz_axis": "towards a neighbouring Ni", "isotope": "75As", "quadrupole_coupling_size_MHz": 37.6, "highest_NQR_line_MHz": 19.0}}}, "ground_state": {"method": "r²SCAN", "program": "our DFT code", "energy_above_hull_meV_per_atom": 36, "magnetic_order": "none"}, "notes_on_the_results": {"notes": ["By Löwdin's projections, As's p orbital along the axis of Vzz holds 1.25 electrons, and the two across it 1.29 each on average. These counts move charge from anions to cations, so they compare only between sites with like neighbours, and to about 0.03 electron. In our tests an imbalance of under 0.2 electron followed the gradient poorly.", "At Ta and Ni, a coarser mesh of k-points may change the gradient by up to a quarter, or by 0.04 × 10²¹ V/m² where it is small."]}, "run_times": {"this_property": ["Our DFT code, r²SCAN single point with electric field gradients (12 atoms, 1,008 k-points): 16 s on 16 vCPUs (AMD EPYC).", "Our DFT code, r²SCAN single point with electric field gradients (12 atoms, 500 k-points): 29 s on 4 vCPUs (AMD EPYC).", "Our DFT code, r²SCAN single point (12 atoms, 500 k-points): 41 s on 4 vCPUs (AMD EPYC).", "Together these used 8.9 vCPU-minutes."]}}